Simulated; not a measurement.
{"formula": "CaNiSi2", "space_group": "Cmcm", "property": "electric field gradients and quadrupole couplings", "method": {"name": "r²SCAN", "program": "our DFT code", "known_error": "In our tests on 74 crystals, 83 quadrupole couplings of various elements lay typically 10% from the measured ones, and within 25% four times in five, though small ones can be far off."}, "notes": ["The gradients are for atoms at rest. Vzz is the tensor's principal value of largest size. A coupling is the size of eQVzz/h, for the isotope's tabulated quadrupole moment Q (Stone, IAEA, INDC(NDS)-0833, 2021). A site's number counts its element's sites in the structure's order.", "The gradient at Ni is less sure than the known error says. In our repeats of gradients over 0.3 × 10²¹ V/m² that passed our other checks, our DFT code's and VASP's sizes differed by over a quarter at 17 of 48 sites of Ni and 12 of 44 of Ir, against 4% of all others."], "caution": "Some of these results are doubtful; see the notes after them.", "structure": {"cell": {"a": 4.083, "b": 16.765, "c": 3.896}, "sites": [["Ca", "4c", 0, 0.1078, 0.25], ["Ni", "4c", 0, 0.3224, 0.25], ["Si", "4c", 0, 0.459, 0.25], ["Si", "4c", 0, 0.7507, 0.25]], "relaxed_in": "r²SCAN", "starting_structure": "a calculated one from the Materials Cloud three-dimensional crystals database, as copied in the data set Massive Atomic Diversity"}, "values": {"sites": {"Ca": {"Vzz_1e21_V_per_m2": 1.54, "asymmetry": 0.35, "Vzz_axis": "along b", "isotope": "43Ca", "quadrupole_coupling_size_MHz": 1.52, "highest_NQR_line_MHz": 0.322}, "Ni": {"Vzz_1e21_V_per_m2": 1.93, "asymmetry": 0.88, "isotope": "61Ni", "quadrupole_coupling_size_MHz": 7.55, "highest_NQR_line_MHz": 4.24}, "Si1": {"Vzz_1e21_V_per_m2": -1.82, "asymmetry": 0.47}, "Si2": {"Vzz_1e21_V_per_m2": -3.52, "asymmetry": 0.42}}}, "ground_state": {"method": "r²SCAN", "program": "our DFT code", "energy_above_hull_meV_per_atom": 0, "magnetic_order": "none"}, "notes_on_the_results": {"notes": ["At Ni, Si1 and Si2, a coarser mesh of k-points may change the gradient by up to a quarter, or by 0.04 × 10²¹ V/m² where it is small.", "Where the asymmetry is near 1, Vzz's sign and axis say little."]}, "run_times": {"this_property": ["Our DFT code, r²SCAN single point with electric field gradients, 2 runs (8 atoms): 12 s (1,404 k-points) and 19 s (3,072 k-points) on 16 vCPUs."]}}